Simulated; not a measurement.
{"formula": "Cs3AcSc2Te6", "space_group": "C2/m", "property": "orbital make-up of the electronic states", "method": {"name": "r²SCAN+rVV10, with Löwdin's projections of the states", "program": "our DFT code", "known_error": "In our tests on 61 crystals, our DFT code and VASP agreed within 0.05 eV on a centre and 1 point on a share nine times in ten, but another choice of orbitals often changes a share by 10 to 60% of itself, and typically moves a centre by 0.1 eV, or by 0.3 for an early metal's d and 0.7 for a metal's p."}, "notes": ["Our DFT code projects the states on free atoms' orbitals, made orthogonal by Löwdin's method, and our own script averages over energy, so counts and shares are approximate.", "A shell's centre is the mean energy of the middle 80% of its filled states, over all its element's atoms, and its marks are the means around their 10% and 90% points. Its count includes its share of the bonds, so a formally empty shell has one too.", "Energies are from the valence-band top, and states are counted down to −12 eV, or −17 for Cs 5p, Sc 3d, Ac 6d, Te 5s and Te 5p. A shell may have gaps between its marks, so its centre is a mean and needn't be a level. Weight in a distant band can pull a mark far out, and the centre too.", "The shares of the highest filled and the lowest empty state are means over any states that are degenerate with them. Those within 0.3 eV can differ, since a flatter band nearby can outweigh that state.", "The rest of the states lies in shells that aren't named, such as most elements' outer s, or in no orbital, as between the atoms. Most metals' empty p shells aren't projected on, so their neighbours' counts and shares take in part of that weight.", "The empty d shell of Cs isn't projected on, so the other atoms' shares take in part of that weight.", "The d shells of Sc and Ac are wide enough to take in part of the neighbours' states, so their weight in the filled states can be too high.", "The f shell of Ac is empty in the free atom, so its count is mixed in from other states, and its weight in the filled states depends much on the projection.", "These states are calculated without spin–orbit coupling, which would split Cs 5p and Te 5p.", "The remaining notes are on the crystal's structure and ground state.", "The gap in r²SCAN+rVV10 is typically 20 to 30% too narrow, by our tests.", "With spin–orbit coupling a gap in r²SCAN+rVV10 is usually too narrow, so it needn't be nearer the real one than the gap without."], "values": {"filled_shells": {"Cs 5p": {"electrons_per_atom": 6.0, "centre_eV": -8.8, "lower_mark_eV": -9.3, "upper_mark_eV": -8.6}, "Sc 3d": {"electrons_per_atom": 1.6, "centre_eV": -1.66, "lower_mark_eV": null, "upper_mark_eV": -0.9}, "Ac 6d": {"electrons_per_atom": 1.9, "centre_eV": null, "lower_mark_eV": null, "upper_mark_eV": -1.0}, "Ac 5f": {"electrons_per_atom": 0.5, "centre_eV": -2.57, "lower_mark_eV": -10.0, "upper_mark_eV": -0.5}, "Te 5s": {"electrons_per_atom": 1.8, "centre_eV": -10.11, "lower_mark_eV": -10.6, "upper_mark_eV": -8.9}, "Te 5p": {"electrons_per_atom": 4.8, "centre_eV": -1.59, "lower_mark_eV": -2.8, "upper_mark_eV": -0.6}}, "shares_within_0.3_eV_of_the_valence_band_top_percent": {"Te 5p": 90, "Ac 5f": 3, "Sc 3d": 3, "Ac 6d": 1, "the rest": 3}, "shares_within_0.3_eV_of_the_conduction_band_bottom_percent": {"Sc 3d": 60, "Ac 6d": 18, "Te 5p": 5, "the rest": 16}, "shares_of_the_highest_filled_state_percent": {"Te 5p": 93, "Ac 5f": 4, "Sc 3d": 1, "the rest": 2}, "shares_of_the_lowest_empty_state_percent": {"Sc 3d": 52, "Ac 6d": 23, "Te 5p": 3, "the rest": 22}}, "structure": {"cell": {"a": 7.808, "b": 13.512, "c": 9.217, "beta": 106.5}, "sites": [["Cs", "2a", 0, 0, 0], ["Cs", "4g", 0, 0.3433, 0], ["Sc", "4h", 0, 0.1676, 0.5], ["Ac", "2d", 0, 0.5, 0.5], ["Te", "4i", 0.1982, 0, 0.6855], ["Te", "8j", 0.2454, 0.3181, 0.6899]], "relaxed_in": "r²SCAN+rVV10", "starting_structure": "a calculated one from the Alexandria database"}, "ground_state": {"method": "r²SCAN+rVV10", "program": "our DFT code", "energy_above_hull_meV_per_atom": 30, "magnetic_order": "none"}, "notes_on_the_results": {"notes": ["Part of Ac 6d lies far down, among the s bands, which pull its lower mark down to −10.2 eV, and can pull its centre too, which comes out at −2.94 eV, so neither is given as a value.", "Part of Sc 3d lies far down, among the s bands, which pull its lower mark down to −5.7 eV, so that isn't given as a value.", "The highest energy at which Cs 5p holds most of the states is −8.39 eV, and the next band begins 5.05 eV above that."]}, "run_times": {"this_property": ["Our DFT code, r²SCAN+rVV10 single point with density of states (12 atoms, 48 k-points, 567-point k-mesh for the density of states): 97 s on 16 vCPUs (Intel Xeon)."]}}